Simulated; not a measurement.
{"series": "Wet etching by HF, with 6 further water molecules: Si–NHSiH₃, with NH₂ or F on the centre", "what_changes": "the number of F groups on the centre", "about": "These values are gathered from the members' own records, and the series may have further members that aren't given here. A pair of members is compared in the methods that have both. The methods disagree on it if two put it in opposite orders, each by more than any stated margin, and it's otherwise too close to tell if one is within that margin. Signs are counted likewise. A percentage is null where the mean size is within the margin. Agreement between methods doesn't show that they're right.", "quantities": [{"quantity": "the free-energy barrier at 25 °C, in kJ/mol, as the largest rise from the separate reactants, their complex or an intermediate", "methods_and_checks": ["Each cluster is a free molecule, whose name gives the bond that breaks after a dash, or as atoms 1 and 2 of its SMILES, and one step's rate isn't a film's etch rate. The functionals' values are def2-TZVPD single points by PySCF 2.15.1, in SMD water unless another continuum is named, on B3LYP-D4's structures, which a learned potential proposed, and with B3LYP-D4's vibrations. Any CCSD(T) is Psi4 1.11's DLPNO, with MP2's correction to the basis limit and ωB97M-V's solvation. The separate reactants are the cluster alone, and the etchant with its waters, each at 1 mol/L but for water, which is pure. Every method's barrier is along the path whose top is the lowest found by ωB97M-V, though it may start from a minimum beside that path, and every method's highest free energy is on that same path, which needn't be the lowest by the other methods. These calculations missed their check against measurements. ωB97M-V's barriers are 13 kJ/mol (17%) off on average for molecules in water, and order 49 of 53 clearly different pairs rightly, but its differences are about as far off as the measured ones are large. Against films' etch rates it's 27 kJ/mol (30%) off for Si, Ge and their compounds, and 44 (54%) too low for metals' oxides. It orders only 24 of 35 clear pairs of films rightly, and wrongly makes nitride faster than silica in dilute HF, and Ge slower than Si in H₂O₂."]}, {"quantity": "the path's highest free energy above the separate reactants at 25 °C, in kJ/mol", "methods_and_checks": ["Each cluster is a free molecule, whose name gives the bond that breaks after a dash, or as atoms 1 and 2 of its SMILES, and one step's rate isn't a film's etch rate. The functionals' values are def2-TZVPD single points by PySCF 2.15.1, in SMD water unless another continuum is named, on B3LYP-D4's structures, which a learned potential proposed, and with B3LYP-D4's vibrations. Any CCSD(T) is Psi4 1.11's DLPNO, with MP2's correction to the basis limit and ωB97M-V's solvation. The separate reactants are the cluster alone, and the etchant with its waters, each at 1 mol/L but for water, which is pure. Every method's barrier is along the path whose top is the lowest found by ωB97M-V, though it may start from a minimum beside that path, and every method's highest free energy is on that same path, which needn't be the lowest by the other methods. These calculations missed their check against measurements. ωB97M-V's barriers are 13 kJ/mol (17%) off on average for molecules in water, and order 49 of 53 clearly different pairs rightly, but its differences are about as far off as the measured ones are large. Against films' etch rates it's 27 kJ/mol (30%) off for Si, Ge and their compounds, and 44 (54%) too low for metals' oxides. It orders only 24 of 35 clear pairs of films rightly, and wrongly makes nitride faster than silica in dilute HF, and Ge slower than Si in H₂O₂."], "members": [{"member": "Si(NH₂)₂F–NHSiH₃", "ωB97M-V": 21.3, "PBE0-D3(BJ)": 27.4, "r²SCAN-D4": 19.7, "LC-ωPBE-D3(BJ)": 24.3, "ωB97M-V in C-PCM": 39.8}, {"member": "SiF₃–NHSiH₃", "ωB97M-V": 36.3, "PBE0-D3(BJ)": 37.0, "r²SCAN-D4": 29.9, "LC-ωPBE-D3(BJ)": 38.9, "ωB97M-V in C-PCM": 48.9}], "agreement": {"margin": 4.0, "all methods": {"on_each_member's_sign": {"agree": 2, "disagree": 0}, "on_each_pair's_order": {"agree": 1, "disagree": 0}}, "PBE0-D3(BJ) against ωB97M-V": {"on_each_member's_sign": {"agree": 2, "disagree": 0}, "on_each_pair's_order": {"agree": 1, "disagree": 0}, "mean_difference": 3.4, "mean_absolute_difference_as_percent_of_the_mean_size": 11.8, "mean_absolute_difference_in_changes_between_members_as_percent_of_their_mean_size": 36.0}, "r²SCAN-D4 against ωB97M-V": {"on_each_member's_sign": {"agree": 2, "disagree": 0}, "on_each_pair's_order": {"agree": 1, "disagree": 0}, "mean_difference": -4.0, "mean_absolute_difference_as_percent_of_the_mean_size": 13.9, "mean_absolute_difference_in_changes_between_members_as_percent_of_their_mean_size": 32.0}, "LC-ωPBE-D3(BJ) against ωB97M-V": {"on_each_member's_sign": {"agree": 2, "disagree": 0}, "on_each_pair's_order": {"agree": 1, "disagree": 0}, "mean_difference": 2.8, "mean_absolute_difference_as_percent_of_the_mean_size": 9.7, "mean_absolute_difference_in_changes_between_members_as_percent_of_their_mean_size": 2.7}, "ωB97M-V in C-PCM against ωB97M-V": {"on_each_member's_sign": {"agree": 2, "disagree": 0}, "on_each_pair's_order": {"agree": 1, "disagree": 0}, "mean_difference": 15.5, "mean_absolute_difference_as_percent_of_the_mean_size": 54.0, "mean_absolute_difference_in_changes_between_members_as_percent_of_their_mean_size": 39.3}}}, {"quantity": "the free energy of the whole reaction with the neutral reagent, between separate molecules with no explicit water at 25 °C, in kJ/mol", "methods_and_checks": ["Each cluster is a free molecule, whose name gives the bond that breaks after a dash, or as atoms 1 and 2 of its SMILES, and one step's rate isn't a film's etch rate. The functionals' values are def2-TZVPD single points by PySCF 2.15.1, in SMD water unless another continuum is named, on B3LYP-D4's structures, which a learned potential proposed, and with B3LYP-D4's vibrations. Any CCSD(T) is Psi4 1.11's DLPNO, with MP2's correction to the basis limit and ωB97M-V's solvation. The separate reactants are the cluster alone, and the etchant with its waters, each at 1 mol/L but for water, which is pure.", "Against eight measured equilibria, ωB97M-V's net reactions are 28 kJ/mol (109%) too favourable for the four in which HF replaces a borate's OH, and 6 (47%) off on average for the rest.", "Against the NBS tables (Wagman et al., J. Phys. Chem. Ref. Data 11, Suppl. 2, 1982), ωB97M-V in SMD hydrates a lone HF 14 kJ/mol (43%) too weakly, and a water 4 kJ/mol (16%) too strongly, which by itself makes the side with HF too high."], "members": [{"member": "Si(NH₂)₂F–NHSiH₃", "ωB97M-V": -77.1, "PBE0-D3(BJ)": -72.6, "r²SCAN-D4": -81.5, "LC-ωPBE-D3(BJ)": -72.2, "CCSD(T)": -76.4, "ωB97M-V in C-PCM": -78.3}, {"member": "SiF₃–NHSiH₃", "ωB97M-V": -42.2, "PBE0-D3(BJ)": -39.2, "r²SCAN-D4": -49.1, "LC-ωPBE-D3(BJ)": -36.0, "CCSD(T)": -45.0, "ωB97M-V in C-PCM": -45.2}], "agreement": {"margin": 4.0, "all methods": {"on_each_member's_sign": {"agree": 2, "disagree": 0}, "on_each_pair's_order": {"agree": 1, "disagree": 0}}, "PBE0-D3(BJ) against ωB97M-V": {"on_each_member's_sign": {"agree": 2, "disagree": 0}, "on_each_pair's_order": {"agree": 1, "disagree": 0}, "mean_difference": 3.75, "mean_absolute_difference_as_percent_of_the_mean_size": 6.3, "mean_absolute_difference_in_changes_between_members_as_percent_of_their_mean_size": 4.3}, "r²SCAN-D4 against ωB97M-V": {"on_each_member's_sign": {"agree": 2, "disagree": 0}, "on_each_pair's_order": {"agree": 1, "disagree": 0}, "mean_difference": -5.65, "mean_absolute_difference_as_percent_of_the_mean_size": 9.5, "mean_absolute_difference_in_changes_between_members_as_percent_of_their_mean_size": 7.2}, "LC-ωPBE-D3(BJ) against ωB97M-V": {"on_each_member's_sign": {"agree": 2, "disagree": 0}, "on_each_pair's_order": {"agree": 1, "disagree": 0}, "mean_difference": 5.55, "mean_absolute_difference_as_percent_of_the_mean_size": 9.3, "mean_absolute_difference_in_changes_between_members_as_percent_of_their_mean_size": 3.7}, "CCSD(T) against ωB97M-V": {"on_each_member's_sign": {"agree": 2, "disagree": 0}, "on_each_pair's_order": {"agree": 1, "disagree": 0}, "mean_difference": -1.05, "mean_absolute_difference_as_percent_of_the_mean_size": 2.9, "mean_absolute_difference_in_changes_between_members_as_percent_of_their_mean_size": 10.0}, "ωB97M-V in C-PCM against ωB97M-V": {"on_each_member's_sign": {"agree": 2, "disagree": 0}, "on_each_pair's_order": {"agree": 1, "disagree": 0}, "mean_difference": -2.1, "mean_absolute_difference_as_percent_of_the_mean_size": 3.5, "mean_absolute_difference_in_changes_between_members_as_percent_of_their_mean_size": 5.2}}}]}